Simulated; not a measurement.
{"formula": "Ta3FeRu2", "space_group": "Cmmm", "property": "Mössbauer parameters", "of": {"nucleus": "99Ru"}, "method": {"name": "r²SCAN", "program": "dft", "known_error": "In our tests its isomer shifts missed 11 measured ones by 0.06 mm/s on average, of a range of 1.9."}, "notes": ["The parameters are for atoms at rest. Velocities are for the γ ray of 89.4 keV. The coupling is eQVzz, for the excited level's tabulated quadrupole moment Q of +231 mb (Stone, IAEA, INDC(NDS)-0833, 2021).", "The hyperfine field rests on the calculated magnetic order, leaves out its orbital and dipolar parts, which can be as large, and isn't given as a value. In our tests on two oxides, with parallel spins, it was 0.9 and 2.9 times the measured one.", "The isomer shift is against Ru metal, from the density at the nucleus by a straight line that is fitted to the measured shifts of 11 sites. Four of those are complex ions, which we calculated in salts of our own choice. We haven't compared this nucleus's calculated couplings with measured ones.", "Spin–orbit coupling is left out, which can move the gradients at and beside Ta. In our tests it moved some heavy elements' by next to nothing, and Bi's in Bi₂Se₃ by over half.", "The gradients are those of the magnetic state, whose order, uneven filling of the orbitals or slight distortion can give a site a gradient or an asymmetry that the structure's symmetry forbids.", "The remaining notes are on the crystal's structure and ground state.", "r²SCAN puts the magnetic metals Cr, Fe and Co too low in energy beside many of their compounds, so one that has been made can seem unstable, most of all where that element is among its competing phases.", "r²SCAN can give a metal moments that are too large, or that the real one lacks, and can choose the wrong order."], "caution": "The crystal's structure or ground state is in some doubt; see the notes after the results.", "structure": {"cell": {"a": 4.45, "b": 13.373, "c": 3.097}, "sites": [["Ta", "2a", 0, 0, 0], ["Ta", "4i", 0, 0.3394, 0], ["Fe", "2c", 0.5, 0, 0.5], ["Ru", "4j", 0, 0.1694, 0.5]], "relaxed_in": "r²SCAN", "starting_structure": "a calculated one, made by putting other elements into a structure from the Materials Project or the Crystallography Open Database and relaxing it with the learned potential PET-OMat"}, "values": {"sites": {"Ru": {"isomer_shift_mm_per_s": 0.08, "quadrupole_coupling_mm_per_s": 0.15, "Vzz_1e21_V_per_m2": 1.9, "asymmetry": 0.45, "Vzz_axis": "along c", "contact_hyperfine_field_T": null}}}, "ground_state": {"method": "r²SCAN", "program": "dft", "energy_above_hull_meV_per_atom": 20, "magnetic_order": "ferromagnetic", "kind_of_order_is_decided_in_this_method": false}, "notes_on_the_results": {"notes": ["At Ru the calculation gives a contact hyperfine field of +12.1 T, counted as positive along the crystal's net spin moment.", "By Löwdin's projections, Ru's d orbitals hold 7.31 electrons, and dxy + dx²−y² − (dxz + dyz)/2 − dz² is 0.00, with z along the axis of Vzz. These counts move charge from anions to cations, so they compare only between sites with like neighbours, and to about 0.03 electron. A positive imbalance makes Vzz more positive, but uneven p orbitals, which aren't counted, often outweigh it.", "The remaining notes are on the crystal's structure and ground state.", "The magnetic order is undecided, since the lowest states are too close to rank with confidence."]}, "run_times": {"this_property": ["r²SCAN single point with electric field gradients, 2 runs (6 atoms, spin-polarised): 63 s (1,950 k-points) and 83 s (4,104 k-points) on 16 vCPUs (AMD EPYC).", "r²SCAN single point (6 atoms, 1,080 k-points, spin-polarised): 32 s on 16 vCPUs (AMD EPYC).", "Together these used 47 vCPU-minutes."]}}